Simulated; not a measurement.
{"series": "S on C's site in different crystals, at a charge of 0, as a scatterer of heat", "what_changes": "the host, in order of its own conductivity", "about": "These values are gathered from the members' own records, and the series may have further members that aren't given here. A pair of members is compared in the methods that have both. The methods disagree on it if two put it in opposite orders, each by more than any stated margin, and it's otherwise too close to tell if one is within that margin. Signs are counted likewise. A percentage is null where the mean size is within the margin. Agreement between methods doesn't show that they're right.", "quantities": [{"quantity": "the thermal resistivity that 1e20 defects per cm³ add at 300 K, in m K/kW", "methods_and_checks": ["Each value is from VASP's force constants in that method, our T-matrix for one defect, and phono3py's Boltzmann equation, with our own sum over the three lowest branches. HSE06 and PBEsol take part of their force constants from r²SCAN, so the three aren't independent. Scattering by free carriers is left out, and for dopants that give them the measured added resistivity is typically four times r²SCAN's. For other impurities r²SCAN's is typically off by a factor of 1.6, either way. Both missed our pass mark of 1.5. Defects nearly always lower the conductivity, so the tally of signs says little here."], "members": [{"member": "4H-SiC", "note": "It's at 2b (0.3333, 0.6667, 0.4381).", "r²SCAN": 1.9, "HSE06": 1.89, "PBEsol": 2.38}, {"member": "diamond", "note": "It's rough in HSE06 and PBEsol, for a reason that its own record gives.", "r²SCAN": 1.87, "HSE06": 1.67, "PBEsol": 2.05}], "agreement": {"all methods": {"on_each_member's_sign": {"agree": 2, "disagree": 0}, "on_each_pair's_order": {"agree": 1, "disagree": 0}}, "HSE06 against r²SCAN": {"on_each_member's_sign": {"agree": 2, "disagree": 0}, "on_each_pair's_order": {"agree": 1, "disagree": 0}, "mean_difference": -0.105, "mean_absolute_difference_as_percent_of_the_mean_size": 5.6, "mean_absolute_difference_in_changes_between_members_as_percent_of_their_mean_size": 633.3}, "PBEsol against r²SCAN": {"on_each_member's_sign": {"agree": 2, "disagree": 0}, "on_each_pair's_order": {"agree": 1, "disagree": 0}, "mean_difference": 0.33, "mean_absolute_difference_as_percent_of_the_mean_size": 17.5, "mean_absolute_difference_in_changes_between_members_as_percent_of_their_mean_size": 1000.0}}}, {"quantity": "the fall in the conductivity, as a mean over directions, at 300 K with 1e20 defects per cm³, in per cent", "methods_and_checks": ["Each value is from VASP's force constants in that method, our T-matrix for one defect, and phono3py's Boltzmann equation, with our own sum over the three lowest branches. HSE06 and PBEsol take part of their force constants from r²SCAN, so the three aren't independent. Scattering by free carriers is left out, and for dopants that give them the measured added resistivity is typically four times r²SCAN's. For other impurities r²SCAN's is typically off by a factor of 1.6, either way. Both missed our pass mark of 1.5. Defects nearly always lower the conductivity, so the tally of signs says little here."], "members": [{"member": "4H-SiC", "note": "It's at 2b (0.3333, 0.6667, 0.4381).", "r²SCAN": 43.9, "HSE06": 46.2, "PBEsol": 49.7}, {"member": "diamond", "note": "It's rough in HSE06 and PBEsol, for a reason that its own record gives.", "r²SCAN": 80.9, "HSE06": 80.7, "PBEsol": 82.0}], "agreement": {"margin": 1.0, "all methods": {"on_each_member's_sign": {"agree": 2, "disagree": 0}, "on_each_pair's_order": {"agree": 1, "disagree": 0}}, "HSE06 against r²SCAN": {"on_each_member's_sign": {"agree": 2, "disagree": 0}, "on_each_pair's_order": {"agree": 1, "disagree": 0}, "mean_difference": 1.05, "mean_absolute_difference_as_percent_of_the_mean_size": 2.0, "mean_absolute_difference_in_changes_between_members_as_percent_of_their_mean_size": 6.8}, "PBEsol against r²SCAN": {"on_each_member's_sign": {"agree": 2, "disagree": 0}, "on_each_pair's_order": {"agree": 1, "disagree": 0}, "mean_difference": 3.45, "mean_absolute_difference_as_percent_of_the_mean_size": 5.5, "mean_absolute_difference_in_changes_between_members_as_percent_of_their_mean_size": 12.7}}}, {"quantity": "the guest's mean stiffness against being moved alone, as a change in per cent from that of the atom that it replaces", "methods_and_checks": ["Each value is from VASP's force constants in that method, our T-matrix for one defect, and phono3py's Boltzmann equation, with our own sum over the three lowest branches. HSE06 and PBEsol take part of their force constants from r²SCAN, so the three aren't independent. Scattering by free carriers is left out, and for dopants that give them the measured added resistivity is typically four times r²SCAN's. For other impurities r²SCAN's is typically off by a factor of 1.6, either way. Both missed our pass mark of 1.5."], "members": [{"member": "4H-SiC", "note": "It's at 2b (0.3333, 0.6667, 0.4381).", "r²SCAN": -28.0, "HSE06": -29.0, "PBEsol": -31.0}, {"member": "diamond", "note": "It's rough in HSE06 and PBEsol, for a reason that its own record gives.", "r²SCAN": -1.0, "HSE06": -2.0, "PBEsol": -6.0}], "agreement": {"margin": 2.0, "all methods": {"on_each_member's_sign": {"agree": 1, "disagree": 0, "too_close_to_tell": 1}, "on_each_pair's_order": {"agree": 1, "disagree": 0}}, "HSE06 against r²SCAN": {"on_each_member's_sign": {"agree": 1, "disagree": 0, "too_close_to_tell": 1}, "on_each_pair's_order": {"agree": 1, "disagree": 0}, "mean_difference": -1.0, "mean_absolute_difference_as_percent_of_the_mean_size": 6.9, "mean_absolute_difference_in_changes_between_members_as_percent_of_their_mean_size": 0.0}, "PBEsol against r²SCAN": {"on_each_member's_sign": {"agree": 1, "disagree": 0, "too_close_to_tell": 1}, "on_each_pair's_order": {"agree": 1, "disagree": 0}, "mean_difference": -4.0, "mean_absolute_difference_as_percent_of_the_mean_size": 27.6, "mean_absolute_difference_in_changes_between_members_as_percent_of_their_mean_size": 7.4}}}]}